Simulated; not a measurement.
{"formula": "KGaO2", "space_group": "Pbca", "property": "orbital make-up of the electronic states", "method": {"name": "r²SCAN, with Löwdin's projections of the states", "program": "our DFT code", "known_error": "In our tests on 61 crystals, our DFT code and VASP agreed within 0.05 eV on a centre and 1 point on a share nine times in ten, but another choice of orbitals often changes a share by 10 to 60% of itself, and typically moves a centre by 0.1 eV, or by 0.3 for an early metal's d and 0.7 for a metal's p."}, "notes": ["Our DFT code projects the states on free atoms' orbitals, made orthogonal by Löwdin's method, and our own script averages over energy, so counts and shares are approximate.", "A shell's centre is the mean energy of the middle 80% of its filled states, over all its element's atoms, and its marks are the means around their 10% and 90% points. Its count includes its share of the bonds, so a formally empty shell has one too.", "What a shell has below the lowest energy that is counted, as in the 2s bands of N, O and F, is left out, so its count can be short.", "Energies are from the valence-band top, and states are counted down to −12 eV, or −17 for K 3p and Ga 4s. A shell may have gaps between its marks, so its centre is a mean and needn't be a level. Weight in a distant band can pull a mark far out, and the centre too.", "The shares of the highest filled and the lowest empty state are means over any states that are degenerate with them. Those within 0.3 eV can differ, since a flatter band nearby can outweigh that state.", "The remaining notes are on the crystal's structure and ground state.", "The gap in r²SCAN is typically 20 to 30% too narrow, by our tests."], "caution": "Some of these results are doubtful; see the notes after them.", "values": {"filled_shells": {"K 3p": {"electrons_per_atom": 5.9, "centre_eV": -11.61, "lower_mark_eV": -12.0, "upper_mark_eV": -11.3}, "Ga 4s": {"electrons_per_atom": 0.5, "centre_eV": -4.91, "lower_mark_eV": -6.7, "upper_mark_eV": -3.0}, "Ga 4p": {"electrons_per_atom": 0.9, "centre_eV": -2.58, "lower_mark_eV": -7.2, "upper_mark_eV": -1.1}, "O 2p": {"electrons_per_atom": 5.1, "centre_eV": -1.27, "lower_mark_eV": -4.0, "upper_mark_eV": -0.2}}, "shares_within_0.3_eV_of_the_valence_band_top_percent": {"O 2p": 96, "the rest": 4}, "shares_within_0.3_eV_of_the_conduction_band_bottom_percent": {"Ga 4s": 16, "O 2p": 9, "Ga 4p": 1, "the rest": 73}, "shares_of_the_highest_filled_state_percent": {"O 2p": 97, "the rest": 3}, "shares_of_the_lowest_empty_state_percent": {"Ga 4s": 16, "O 2p": 7, "the rest": 77}}, "structure": {"cell": {"a": 5.507, "b": 11.045, "c": 15.817}, "sites": [["K", "8c", 0.3016, 0.2341, 0.1834], ["K", "8c", 0.2571, 0.4831, 0.0613], ["Ga", "8c", 0.2848, 0.2368, 0.4355], ["Ga", "8c", 0.2631, 0.0088, 0.811], ["O", "8c", 0.0585, 0.0212, 0.2143], ["O", "8c", -0.0773, 0.8024, -0.0144], ["O", "8c", 0.1684, 0.6665, 0.8422], ["O", "8c", 0.1509, 0.092, 0.3992]], "relaxed_in": "r²SCAN", "starting_structure": "a calculated one from the Materials Project"}, "ground_state": {"method": "r²SCAN", "program": "our DFT code", "energy_above_hull_meV_per_atom": 0, "magnetic_order": "none"}, "notes_on_the_results": {"notes": ["The highest energy at which K 3p holds most of the states is −11.22 eV, and the next band begins 5.00 eV above that.", "The rest of the states lies in shells that aren't named, such as most elements' outer s, or in no orbital, as between the atoms. At the conduction-band bottom it is so large that the named shells are a poor description. Most metals' empty p shells aren't projected on, so their neighbours' counts and shares take in part of that weight.", "The remaining notes are on the crystal's structure and ground state.", "The crystal's relaxation moved far from the starting structure."]}, "run_times": {"this_property": ["Our DFT code, r²SCAN single point with density of states (64 atoms, 45 k-points, 200-point k-mesh for the density of states): 7.1 min on 16 vCPUs (Intel Xeon)."]}}